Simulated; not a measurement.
{"formula": "FeAl", "space_group": "P4/mmm", "property": "barrier to an atom's migration", "of": {"atom": "Al", "mechanism": "vacancy", "path": "the easiest"}, "method": {"name": "a search for hops in the learned potential PET-OMat, which gave no path to be calculated in r²SCAN", "program": "UPET 0.3.1 and ASE 3.30", "known_error": "For vacancies in eight pure metals in our tests, plain r²SCAN missed measured barriers by 0.12 eV on average."}, "notes": ["Within one search, any second potential only recalculates the energies, with no atom moved, and its figures aren't given here.", "The remaining notes are on the crystal's structure and ground state.", "A real form can lie above another if it is made at high pressure or temperature. DFT can also misrank two forms, as r²SCAN puts rutile above anatase, and hcp Co above bcc.", "r²SCAN puts the magnetic metals Cr, Fe and Co too low in energy beside many of their compounds, so one that has been made can seem unstable, most of all where that element is among its competing phases.", "r²SCAN can give a metal moments that are too large, or that the real one lacks, and can choose the wrong order."], "caution": "Some of these results are doubtful; see the notes after them.", "values": {"barrier_eV": null}, "structure": {"cell": {"a": 3.052, "c": 2.711}, "sites": [["Fe", "1a", 0, 0, 0], ["Al", "1d", 0.5, 0.5, 0.5]], "relaxed_in": "r²SCAN", "starting_structure": "a measured one from the Crystallography Open Database"}, "ground_state": {"method": "r²SCAN", "program": "dft", "energy_above_hull_meV_per_atom": 45, "magnetic_order": "antiferromagnetic"}, "notes_on_the_results": {"notes": ["No barrier is given, since the perfect crystal is unstable in the learned potential PET-OMat: relaxed from small random shifts, its atoms end up to 0.2 Å from their sites, and its energy falls by 8 meV per atom, which is too far for the search to follow hops between those sites. That rests on structures that the potential relaxed and DFT didn't.", "The remaining notes are on the crystal's structure and ground state.", "The crystal's relaxation began in space group Pm-3m with 2 atoms in the primitive cell, and didn't keep that symmetry.", "Another structure of this formula, one built by analogy with a form of FeGa, in space group R-3m, lies 34 meV per atom below the crystal."]}, "run_times": {"this_property": ["The learned potential PET-OMat, relaxations and nudged elastic bands for a vacancy's hops, unfinished (47 atoms): 19 s on 16 vCPUs (AMD EPYC)."]}}